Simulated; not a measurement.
{"layers_of": "Al", "formula": "Al", "series": "Only the coverage changes.", "face": "D0₂₃-ZrAl₃(110)", "about": "Part of a network of reactions for the thermal atomic layer deposition of ZrAl3 on itself. The slab was cut from the crystal at rev-vdW-DF2's lattice (a = 4.007, c = 17.296 Å), and is 8.6 Å thick, with its lowest 57% of atoms held and Al outermost. In rev-vdW-DF2 it had the lowest surface energy of 26 endings of 5 low-index faces that aren't polar, each in its smallest cell, at chemical potentials midway between those of the film's equilibria with its two neighbouring solids. In rev-vdW-DF2's tests of this slab with Cl, CO and an adatom, a finer k-mesh than the energies' moved an energy of adsorption by up to 0.03 eV (1.9%), a wider cell (where the site was the same) by 0.01 eV (0.7%), and more held layers by 0.05 eV (3.6%), where the percentages are of those energies' mean size. The film is taken to be this form of the crystal, though it may grow in another, or be amorphous.", "method": "Plane-wave PAW DFT in our DFT code. rev-vdW-DF2 made the structures and vibrations, from starts that learned potentials proposed, and r²SCAN+rVV10, optB88-vdW and RPBE are single points on those structures. optB88-vdW is close kin to rev-vdW-DF2, so their agreement shows little. RPBE has no dispersion, so it binds large fragments too weakly, to the slab and to each other. A star marks what is adsorbed. Energies are electronic, with no zero-point energy unless they say so. PET-MAD ran with D3 dispersion. The slab is Al66Zr18, with its lowest 48 atoms held, in a cell of 1.47 nm² by 25 Å, with a dipole correction. Its k-mesh is 2×2 shifted for structures and 3×3 shifted for energies, which are extrapolated from a Gaussian smearing of 0.2 eV. Each energy had a search for lower electronic states. rev-vdW-DF2's also tested for a magnet, and the other methods have spin only where it found one. Each layer is the lowest that was found with every copy whole and touching the slab, and with no atom of the slab over about 1.8 Å from its site. It has to repeat with the cell, so an order that doesn't fit is missed. Copies may not come within bonding distance, of about 1.25 single bonds, except by metal, Si or B atoms, or as bare P. Nothing here tests a layer against breaking up, or against a compound of the film.", "known_errors": ["Against 9 binding energies of H, O and small molecules on Ru, Rh and Ir, derived from measurements, the mean absolute error was 0.33 eV (29% of the mean size) in rev-vdW-DF2, 0.49 (43%) in r²SCAN+rVV10, 0.33 (29%) in optB88-vdW and 0.29 (25%) in RPBE. In rev-vdW-DF2, all of them were too strong. RPBE's error is mostly that of NH₃ and two alkanes, which it binds too weakly or not at all. In rev-vdW-DF2, 7 differences between them of over 0.2 eV (0.61 on average) were 25% off, and 100% had the right sign. So rev-vdW-DF2 missed our pass mark (0.2 eV and 25%, with differences under 50% off and 85% right in sign). Trends between faces are barely tested. No measured case had a halogen, a precursor or a large ligand, or was on Mo or a compound.", "Against the 7 densest layers seen in vacuum on Ru and Rh, the mean absolute error was 0.10 of a layer (17% of the mean size) in rev-vdW-DF2, 0.14 (23%) in r²SCAN+rVV10, 0.10 (17%) in optB88-vdW and 0.08 (14%) in RPBE. Ours end where one more molecule binds by under 30 kT, partly at assumed temperatures, and Cl's and Br's were 56% and 31% too dense in rev-vdW-DF2, though slow sticking may limit the measured ones. Against 2 measured falls of binding with coverage on Ru, the mean absolute error was 0.18 eV (41% of the mean size) in rev-vdW-DF2, 0.15 (34%) in r²SCAN+rVV10, 0.18 (40%) in optB88-vdW and 0.07 (16%) in RPBE. So rev-vdW-DF2 met our pass mark (20% in the layers, and 0.2 eV and 50% in the falls). No measured case was of a large ligand, or on Mo or a compound.", "For 42 random fragments and faces, a search twice as long from another seed differed by 0.010 eV a copy on average over 216 counts (4% of their mean change with coverage), and 0.24 at worst, where no atom of the slab had moved by over 0.8 Å. Where one had, it was 0.037 eV a copy on average over 69 counts (11% of their mean change with coverage), and 0.23 at worst.", "In 54 random cases with no spin in the narrower cells, VASP's r²SCAN+rVV10 gave the changes in a copy's mean energy with coverage within 0.011 eV of this program's on average (2.4% of their mean size), and 0.05 eV at worst."], "search": "At each count the learned potential PET-MAD began 64 to 112 relaxations, of ordered and random arrangements and of changes to the lowest. Another learned potential also ranked the lowest, with short anneals. DFT relaxed up to 4 of each count, and a lower one may exist.", "reaction": "Al(solid) → Al*", "how_to_read": "A further copy's energy is the mean for those added since the row before. Structures have z from the clean slab's highest atom. Only the last listed copy vibrates, with everything else still, and it needn't be a typical one.", "clean_face_in_rev-vdW-DF2": {"sides_Å": [[12.13, 0.0], [-0.21, 12.12]], "repeats_of_its_smallest_cell": 3, "work_function_eV": 4.21, "highest_atoms_Å": "Zr 9.42 6.63 -1.50; Zr 5.44 2.59 -1.50; Zr 1.26 10.68 -1.50; Zr 10.65 1.44 -1.50; Zr 6.47 9.53 -1.50; Zr 2.50 5.49 -1.50; Al 0.51 3.47 -1.13; Al 8.45 11.56 -1.13; Al 4.48 7.51 -1.12; Al 7.44 4.61 -1.13; Al 3.46 0.57 -1.13; Al 11.41 8.65 -1.13; Al 4.97 5.06 0.00; Al 1.00 1.02 0.00; Al 8.94 9.10 0.00; Al 6.94 7.06 0.00; Al 2.97 3.02 0.00; Al 10.91 11.10 0.00; Al 12.02 6.06 -0.31; Al 8.05 2.02 -0.31; Al 3.87 10.10 -0.31; Al 10.03 4.04 -0.31; Al 5.85 12.12 -0.31; Al 1.88 8.08 -0.31"}, "layers": [{"copies": 1, "per_nm²": 0.7, "each_further_copy_eV": {"rev-vdW-DF2": 0.01, "r²SCAN+rVV10": 0.05, "optB88-vdW": 0.0, "RPBE": 0.0, "range": "0.05 eV, of values near zero (0.05 eV without RPBE)", "signs": "too near zero to tell"}, "in_rev-vdW-DF2": {"copies_by_their_bonds": {"Al to 5 Al": 1}, "bonds_to_the_slab_Å": {"Al–Al": "2.62 to 2.88"}, "mean_bader_charge_e": 0.02, "work_function_eV": 4.25, "largest_move_of_a_slab_atom_Å": 0.43, "the_last_copy's_wavenumbers_cm-1": "103 198 204", "structure_Å": "Al 4.39 7.59 1.08"}}, {"copies": 3, "per_nm²": 2.0, "each_further_copy_eV": {"rev-vdW-DF2": 0.01, "r²SCAN+rVV10": 0.06, "optB88-vdW": -0.01, "RPBE": 0.01, "range": "0.07 eV, of values near zero (0.07 eV without RPBE)", "signs": "too near zero to tell"}, "mean_of_all_copies_eV": {"rev-vdW-DF2": 0.01, "r²SCAN+rVV10": 0.06, "optB88-vdW": -0.01, "RPBE": 0.0}, "in_rev-vdW-DF2": {"copies_by_their_bonds": {"Al to 5 Al": 3}, "bonds_to_the_slab_Å": {"Al–Al": "2.65 to 2.89"}, "to_the_nearest_other_copy_Å": "5.16", "mean_bader_charge_e": 0.02, "work_function_eV": 4.32, "largest_move_of_a_slab_atom_Å": 0.41, "the_last_copy's_wavenumbers_cm-1": "103 195 202", "structure_Å": "Al 11.47 8.59 1.13; Al 0.42 3.54 1.12; Al 4.41 7.60 1.12"}}, {"copies": 6, "per_nm²": 4.1, "each_further_copy_eV": {"rev-vdW-DF2": 0.18, "r²SCAN+rVV10": 0.23, "optB88-vdW": 0.17, "RPBE": 0.17, "range": "0.06 eV, 32% of their mean size (0.06 eV without RPBE)", "signs": "agree"}, "mean_of_all_copies_eV": {"rev-vdW-DF2": 0.09, "r²SCAN+rVV10": 0.14, "optB88-vdW": 0.08, "RPBE": 0.09}, "in_rev-vdW-DF2": {"copies_by_their_bonds": {"Al to 5 Al": 4, "Al to 4 Al and 1 Zr": 2}, "bonds_to_the_slab_Å": {"Al–Al": "2.68 to 3.14", "Al–Zr": "2.96 to 2.98"}, "to_the_nearest_other_copy_Å": "2.69 to 4.07", "contacts_of_bonding_length_between_copies": {"Al–Al": 4}, "mean_bader_charge_e": -0.01, "work_function_eV": 4.36, "largest_move_of_a_slab_atom_Å": 0.38, "the_last_copy_is_bonded": "Al to 5 Al", "the_last_copy's_wavenumbers_cm-1": "98 183 193", "structure_Å": "Al 7.69 4.73 1.19; Al 3.39 0.30 1.18; Al 9.74 6.53 1.42; Al 1.36 10.39 1.41; Al 11.51 8.55 1.40; Al 0.42 3.59 1.18"}}, {"copies": 9, "per_nm²": 6.1, "each_further_copy_eV": {"rev-vdW-DF2": 0.05, "r²SCAN+rVV10": 0.14, "optB88-vdW": -0.02, "RPBE": 0.14, "range": "0.16 eV, of values near zero (0.16 eV without RPBE)", "signs": "too near zero to tell"}, "mean_of_all_copies_eV": {"rev-vdW-DF2": 0.08, "r²SCAN+rVV10": 0.14, "optB88-vdW": 0.05, "RPBE": 0.11}, "in_rev-vdW-DF2": {"copies_by_their_bonds": {"Al to 3 Al and 1 Zr": 4, "Al to 2 Al": 2, "Al to 2 Al and 1 Zr": 2, "Al to 4 Al and 1 Zr": 1}, "bonds_to_the_slab_Å": {"Al–Al": "2.63 to 3.13", "Al–Zr": "2.88 to 3.25"}, "to_the_nearest_other_copy_Å": "2.56 to 2.59", "contacts_of_bonding_length_between_copies": {"Al–Al": 11}, "work_function_eV": 4.32, "largest_move_of_a_slab_atom_Å": 0.2, "the_last_copy_is_bonded": "Al to 2 Al and 1 Zr", "the_last_copy's_wavenumbers_cm-1": "155 160 265", "structure_Å": "Al 0.41 9.39 1.36; Al 2.53 11.55 1.36; Al 10.59 7.62 1.34; Al 8.94 3.13 2.06; Al 4.48 1.41 1.34; Al 6.38 3.17 1.39; Al 10.69 1.42 1.36; Al 12.46 -0.32 2.26; Al 8.86 5.69 1.39"}}, {"copies": 12, "per_nm²": 8.2, "each_further_copy_eV": {"rev-vdW-DF2": -0.04, "r²SCAN+rVV10": -0.06, "optB88-vdW": -0.06, "RPBE": 0.01, "range": "0.07 eV, of values near zero (0.02 eV without RPBE)", "signs": "too near zero to tell"}, "mean_of_all_copies_eV": {"rev-vdW-DF2": 0.05, "r²SCAN+rVV10": 0.09, "optB88-vdW": 0.02, "RPBE": 0.08}, "in_rev-vdW-DF2": {"copies_by_their_bonds": {"Al to 3 Al and 1 Zr": 6, "Al to 5 Al": 3, "Al to 2 Al": 3}, "bonds_to_the_slab_Å": {"Al–Al": "2.63 to 2.99", "Al–Zr": "3.18"}, "to_the_nearest_other_copy_Å": "2.58 to 2.61", "contacts_of_bonding_length_between_copies": {"Al–Al": 15}, "mean_bader_charge_e": 0.03, "work_function_eV": 4.12, "largest_move_of_a_slab_atom_Å": 0.42, "the_last_copy_is_bonded": "Al to 2 Al", "the_last_copy's_wavenumbers_cm-1": "192 208 282", "structure_Å": "Al 3.47 0.56 1.17; Al 11.41 8.64 1.16; Al 7.44 4.60 1.17; Al 1.35 4.48 1.36; Al 9.29 12.56 1.36; Al 5.32 8.52 1.36; Al 7.47 10.70 1.36; Al 3.50 6.66 1.36; Al 11.65 2.62 1.36; Al 9.18 2.90 2.09; Al 5.00 10.98 2.09; Al 1.03 6.94 2.09"}}, {"copies": 15, "per_nm²": 10.2, "each_further_copy_eV": {"rev-vdW-DF2": -0.1, "r²SCAN+rVV10": 0.04, "optB88-vdW": -0.11, "RPBE": -0.02, "range": "0.15 eV, of values near zero (0.15 eV without RPBE)", "signs": "differ"}, "mean_of_all_copies_eV": {"rev-vdW-DF2": 0.02, "r²SCAN+rVV10": 0.08, "optB88-vdW": 0.0, "RPBE": 0.06}, "in_rev-vdW-DF2": {"copies_by_their_bonds": {"Al to 3 Al and 1 Zr": 7, "Al to 2 Al and 1 Zr": 5, "Al to 2 Al": 3}, "bonds_to_the_slab_Å": {"Al–Al": "2.62 to 3.14", "Al–Zr": "3.20 to 3.37"}, "to_the_nearest_other_copy_Å": "2.62 to 2.77", "contacts_of_bonding_length_between_copies": {"Al–Al": 23}, "mean_bader_charge_e": 0.09, "work_function_eV": 4.34, "largest_move_of_a_slab_atom_Å": 0.26, "the_last_copy_is_bonded": "Al to 2 Al", "the_last_copy's_wavenumbers_cm-1": "184 212 248", "structure_Å": "Al 10.39 7.44 1.56; Al 8.64 5.48 1.54; Al 11.55 2.74 1.50; Al 1.34 4.60 1.52; Al 9.84 0.76 1.61; Al 6.69 3.61 1.41; Al 3.21 6.44 1.56; Al 0.24 9.48 1.37; Al 9.87 10.14 2.34; Al 7.12 1.01 2.03; Al 7.19 10.39 1.58; Al 5.38 8.49 1.49; Al 4.55 1.48 1.43; Al 2.47 11.70 1.41; Al 2.78 9.12 2.03"}}, {"copies": 18, "per_nm²": 12.2, "each_further_copy_eV": {"rev-vdW-DF2": -0.06, "r²SCAN+rVV10": -0.11, "optB88-vdW": -0.08, "RPBE": -0.06, "range": "0.05 eV, of values near zero (0.05 eV without RPBE)", "signs": "agree"}, "mean_of_all_copies_eV": {"rev-vdW-DF2": 0.01, "r²SCAN+rVV10": 0.05, "optB88-vdW": -0.02, "RPBE": 0.04}, "in_rev-vdW-DF2": {"copies_by_their_bonds": {"Al to 2 Al and 1 Zr": 6, "Al to 2 Al": 6, "Al to 3 Al and 1 Zr": 6}, "bonds_to_the_slab_Å": {"Al–Al": "2.65 to 3.09", "Al–Zr": "3.20 to 3.36"}, "to_the_nearest_other_copy_Å": "2.60 to 2.75", "contacts_of_bonding_length_between_copies": {"Al–Al": 36}, "mean_bader_charge_e": 0.05, "work_function_eV": 4.38, "largest_move_of_a_slab_atom_Å": 0.25, "the_last_copy_is_bonded": "Al to 3 Al and 1 Zr", "the_last_copy's_wavenumbers_cm-1": "153 174 276", "structure_Å": "Al 5.49 8.68 1.66; Al 9.67 0.59 1.66; Al 1.52 4.64 1.66; Al 2.00 2.02 2.39; Al 5.97 6.06 2.39; Al 9.94 10.10 2.39; Al 7.03 1.04 2.12; Al 11.00 5.08 2.12; Al 2.85 9.12 2.12; Al 4.51 1.49 1.41; Al 8.49 5.53 1.41; Al 0.33 9.57 1.41; Al -0.63 2.45 1.66; Al 3.34 6.49 1.66; Al 7.31 10.53 1.66; Al 6.54 3.55 1.41; Al 10.51 7.59 1.41; Al 2.56 -0.49 1.41"}}, {"copies": 21, "per_nm²": 14.3, "each_further_copy_eV": {"rev-vdW-DF2": 0.16, "r²SCAN+rVV10": 0.18, "optB88-vdW": 0.2, "RPBE": 0.12, "range": "0.08 eV, 48% of their mean size (0.04 eV without RPBE)", "signs": "agree"}, "mean_of_all_copies_eV": {"rev-vdW-DF2": 0.03, "r²SCAN+rVV10": 0.07, "optB88-vdW": 0.01, "RPBE": 0.05}, "in_rev-vdW-DF2": {"copies_by_their_bonds": {"Al to 2 Al": 9, "Al to 3 Al and 1 Zr": 7, "Al to 2 Al and 1 Zr": 5}, "bonds_to_the_slab_Å": {"Al–Al": "2.65 to 3.17", "Al–Zr": "3.20 to 3.46"}, "to_the_nearest_other_copy_Å": "2.62 to 2.80", "contacts_of_bonding_length_between_copies": {"Al–Al": 53}, "mean_bader_charge_e": 0.03, "work_function_eV": 4.33, "largest_move_of_a_slab_atom_Å": 0.27, "the_last_copy_is_bonded": "Al to 2 Al", "the_last_copy's_wavenumbers_cm-1": "110 191 197", "structure_Å": "Al 11.54 2.50 1.74; Al 9.71 0.64 1.70; Al 2.35 11.61 1.47; Al 0.26 9.62 1.49; Al 2.03 2.02 2.51; Al 9.82 10.11 2.48; Al 2.76 9.09 2.28; Al 4.56 1.44 1.48; Al 10.43 7.56 1.45; Al 1.47 4.57 1.45; Al 7.22 10.52 1.49; Al 11.06 5.08 2.34; Al 7.09 0.98 2.16; Al 7.92 8.06 2.54; Al 3.97 3.98 2.51; Al 8.51 5.50 1.53; Al 6.55 3.52 1.51; Al 3.37 6.51 1.54; Al 5.35 8.60 1.60; Al 5.93 6.03 2.58; Al 0.83 7.06 2.54"}}, {"copies": 24, "per_nm²": 16.3, "each_further_copy_eV": {"rev-vdW-DF2": -0.31, "r²SCAN+rVV10": -0.32, "optB88-vdW": -0.25, "RPBE": -0.44, "range": "0.19 eV, 58% of their mean size (0.07 eV without RPBE)", "signs": "agree"}, "mean_of_all_copies_eV": {"rev-vdW-DF2": -0.01, "r²SCAN+rVV10": 0.02, "optB88-vdW": -0.02, "RPBE": -0.01}, "in_rev-vdW-DF2": {"copies_by_their_bonds": {"Al to 1 Al": 12, "Al to 5 Al": 6, "Al to 4 Al and 1 Zr": 6}, "bonds_to_the_slab_Å": {"Al–Al": "2.77 to 3.11", "Al–Zr": "2.98"}, "to_the_nearest_other_copy_Å": "2.81 to 2.83", "contacts_of_bonding_length_between_copies": {"Al–Al": 72}, "mean_bader_charge_e": 0.0, "work_function_eV": 4.28, "largest_move_of_a_slab_atom_Å": 0.21, "the_last_copy_is_bonded": "Al to 1 Al", "the_last_copy's_wavenumbers_cm-1": "176 178 204", "structure_Å": "Al 8.94 9.09 2.80; Al 4.97 5.05 2.80; Al 13.12 1.01 2.80; Al 6.96 7.08 2.80; Al 2.98 3.03 2.80; Al 10.93 11.12 2.80; Al 12.58 3.54 1.59; Al 8.39 11.62 1.59; Al 4.42 7.58 1.59; Al 3.33 12.63 1.59; Al 11.48 8.59 1.59; Al 7.51 4.55 1.59; Al 10.60 1.51 1.45; Al 6.42 9.59 1.45; Al 2.44 5.55 1.45; Al 12.02 6.07 2.69; Al 8.05 2.02 2.69; Al 3.87 10.11 2.69; Al 5.51 2.54 1.45; Al 1.33 10.62 1.45; Al 9.48 6.58 1.45; Al 5.86 12.13 2.69; Al 1.89 8.09 2.69; Al 10.04 4.04 2.69"}}], "denser_layers": "With 25 copies DFT's relaxations left no such layer: a copy rose out of contact with the slab (4 starts). So the last row is where the search ended, and a real layer may saturate before or after it.", "unevenness": "In rev-vdW-DF2 these counts lie above patches of a thinner and a denser layer: 6 (0.65 eV a cell), 9 (0.83 eV a cell), 12 (0.76 eV a cell), 15 (0.49 eV a cell), 18 (0.34 eV a cell), 21 (0.87 eV a cell). Either the copies gather into islands, or the cell or the search missed a lower arrangement.", "whether_the_methods_agree_on_further_copies": {"margin_eV": 0.05, "on_each_member's_sign": {"agree": 4, "disagree": 0, "too_close_to_tell": 5}, "on_each_pair's_order": {"agree": 22, "disagree": 1, "too_close_to_tell": 13}}, "run_times": ["a search for a fragment's layers with the learned potential PET-MAD (114 atoms): 3,773 s on 16 vCPUs (Intel Xeon).", "anneals by molecular dynamics, and relaxations with a learned potential, and not DFT, 10 runs (85 to 109 atoms): 91 to 122 s each on one shared H100.", "relaxations with a learned potential, and not DFT, 10 runs (85 to 109 atoms): 1 to 3 s each on one shared H100.", "rev-vdW-DF2 relaxation of a slab in our DFT code, 37 runs (84 to 109 atoms): 34 to 415 s each on 16 vCPUs (AMD EPYC, Intel Xeon).", "rev-vdW-DF2 single point on a slab in our DFT code, with a search for lower electronic states, 11 runs (84 to 108 atoms): 63 to 809 s each on 16 vCPUs (AMD EPYC, Intel Xeon).", "r²SCAN+rVV10 single point on a slab in our DFT code, with a search for lower electronic states, 10 runs (84 to 108 atoms): 99 to 525 s each on 16 vCPUs (AMD EPYC, Intel Xeon).", "optB88-vdW single point on a slab in our DFT code, with a search for lower electronic states, 10 runs (84 to 108 atoms): 30 to 116 s each on 16 vCPUs (AMD EPYC, Intel Xeon).", "RPBE single point on a slab in our DFT code, with a search for lower electronic states, 10 runs (84 to 108 atoms): 28 to 71 s each on 16 vCPUs (AMD EPYC, Intel Xeon).", "rev-vdW-DF2 force constants of an adsorbate by finite differences in our DFT code, 9 runs (85 to 108 atoms): 71 to 286 s each on 16 vCPUs (AMD EPYC, Intel Xeon)."]}